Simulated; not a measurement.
{"step": "SiHF3* → SiHF2* + F*", "face": "W(110)", "about": "Part of a network of reactions for the thermal atomic layer deposition of W on itself. The slab was cut from the crystal at rev-vdW-DF2's lattice (a = 3.172 Å), and is 6.7 Å thick, with its lowest 50% of atoms held. In rev-vdW-DF2's tests of this slab with Cl, CO and an adatom, a finer k-mesh than the energies' moved an energy of adsorption by up to 0.04 eV (2.1%), a wider cell (where the site was the same) by 0.010 eV (0.5%), and more held layers by 0.02 eV (0.8%), where the percentages are of those energies' mean size.", "method": "Plane-wave PAW DFT in our DFT code. rev-vdW-DF2 made the structures and vibrations, from starts that learned potentials proposed, and r²SCAN+rVV10, optB88-vdW and RPBE are single points on those structures. optB88-vdW is close kin to rev-vdW-DF2, so their agreement shows little, and RPBE has no dispersion, so it binds large fragments too weakly. A star marks what is adsorbed. Each fragment is alone in its cell on a clean face, where a film that grows is crowded and rough. Energies are electronic, with no zero-point energy unless they say so. The slab is W64, with its lowest 32 atoms held, in a cell of 1.14 nm² by 25 Å, with a dipole correction. Its k-mesh is 3×3 for structures and 3×3 for energies, which are extrapolated from a Gaussian smearing of 0.2 eV. Each energy had a search for lower electronic states. rev-vdW-DF2's also tested for a magnet, and the other methods have spin only where it found one. Wavenumbers are with the slab held still, so by the reduced mass the stretch of a bond to one of its atoms is too low, by up to about half where that atom is much the lighter. Reactants and products are each at their lowest found, and apart, from runs that aren't among those timed here. For a metal complex that any cycle doses, a whole silane, H2, O2, O3 and N2O, that is only among the forms in which it lands from the gas. Free molecules and solids were relaxed in rev-vdW-DF2 too, in cells and meshes of their own, and each method has one cutoff for them and the slab. Atoms count as bonded within 1.22 times the sum of their covalent radii plus 0.1 Å, and hollows of different stacking aren't told apart.", "search": "The learned potential PET-MAD began 36 scans and 80 guesses with the bonds half made, and refined the lowest. Another learned potential climbed from 32 copies of the lowest tops. DFT tried 4 of the lowest paths, and a lower one may exist. Moves between sites and conformers are taken to be faster than the step. One calculator jumped between all these structures, which is the likely cause of any warning on its trajectory's energy.", "known_errors": ["Against 15 barriers of small molecules on Ru, Rh, Ir and NiAl, derived from measurements (three are those of functionals that match molecular beams, one of them RPBE), the mean absolute error was 0.41 eV (46% of the mean size) in rev-vdW-DF2, 0.50 (55%) in r²SCAN+rVV10, 0.35 (39%) in optB88-vdW and 0.16 (18%) in RPBE. On average rev-vdW-DF2 put the 7 from the gas 0.56 eV (77%) too low, the 5 splittings on the surface 0.29 eV (31%) too low and the 3 recombinations 0.28 eV (22%) too high. In rev-vdW-DF2, 29 differences between them of over 0.2 eV (0.87 on average) were 58% off, and 86% had the right sign. So rev-vdW-DF2 missed our pass mark (0.2 eV and 25%, with differences under 50% off and 85% right in sign). RPBE met it. Trends between faces are barely tested. No measured case had a halogen, a precursor or a large ligand, or was on Mo or a silicide.", "A random 162 steps were searched again on PET-MAD alone, about three times as hard and from another seed. In rev-vdW-DF2 its top was over 0.1 eV lower (about 14% of a typical barrier) in 24, and that much higher in 11. Only 10 of the lower ones were converged saddles that lead to the products, and those were at most 0.5 eV lower.", "As a test of the program alone, VASP made r²SCAN+rVV10 single points on the same structures for 1099 steps of smaller fragments without spin. Its barriers differed from our DFT code's by a mean 0.004 eV (0.6% of their mean size), and by at most 0.03."], "outcome": "The top is a saddle that was converged on DFT's forces, with a negative curvature along its mode. DFT relaxations from its two sides gave the structures before and after it. Those could stop at 0.05 eV/Å, so either may be a shelf and no true minimum. The saddle's mode hardly changes the reacting Si–F distance, so it's mainly another motion, such as a turn, a slide or an approach to the slab.", "top_above_the_reactants_eV": {"r²SCAN+rVV10": 0.16, "optB88-vdW": 0.32, "RPBE": 0.62}, "top_above_the_free_molecule_eV": {"r²SCAN+rVV10": -0.16, "optB88-vdW": 0.03, "RPBE": 0.78, "signs": "differ"}, "reaction_energy_eV": {"rev-vdW-DF2": -1.24, "r²SCAN+rVV10": -1.49, "optB88-vdW": -1.09, "RPBE": -0.87, "range": "0.62 eV, 53% of their mean size (0.40 eV without RPBE)", "signs": "agree"}, "rates": {"about": "By transition-state theory, at kT/h over the highest in free energy of the top and the two sides, with no tunnelling, diffusion or count of equivalent paths. Where two fragments meet, a constant is per site, and is to be multiplied by both coverages. The adsorbate's atoms vibrate harmonically on a rigid slab, with imaginary modes and those under 50 cm⁻¹ raised to that, which understates the entropy of what is loosely bound.", "°C": [200, 300, 400], "forward": {"rev-vdW-DF2_zero_point_change_to_the_top_eV": -0.03, "rev-vdW-DF2_prefactor_over_the_top_at_300_°C_per_s": "3.1e+11", "log10_rate_constant_per_s": {"rev-vdW-DF2": [8.8, 9.3, 9.6], "r²SCAN+rVV10": [10.0, 10.3, 10.5], "optB88-vdW": [8.4, 8.9, 9.3], "RPBE": [5.1, 6.3, 7.1], "range": [4.9, 4.0, 3.4], "range_without_RPBE": [1.6, 1.4, 1.2]}}, "backward": {"rev-vdW-DF2_zero_point_change_to_the_top_eV": 0.04, "rev-vdW-DF2_prefactor_over_the_top_at_300_°C_per_s": "1.2e+13", "log10_rate_constant_per_s": {"rev-vdW-DF2": [-3.5, -0.6, 1.4], "r²SCAN+rVV10": [-4.9, -1.8, 0.4], "optB88-vdW": [-2.3, 0.4, 2.3], "RPBE": [-3.3, -0.4, 1.6], "range": [2.6, 2.2, 1.9], "range_without_RPBE": [2.6, 2.2, 1.9]}}, "from_the_gas": {"about": "Of an ideal gas that is trapped at every collision, and then either leaves or takes this step, on 15 sites a nm².", "collisions_per_site_and_s_at_10_Pa": [8700.0, 7900.0, 7300.0], "log10_chance_per_collision": {"rev-vdW-DF2": [-4.5, -4.2, -4.0], "r²SCAN+rVV10": [-2.1, -2.3, -2.3], "optB88-vdW": [-4.2, -4.0, -3.8], "RPBE": [-12.1, -10.5, -9.4], "range": [10.0, 8.2, 7.1], "range_without_RPBE": [2.4, 1.9, 1.7]}}}, "in_rev-vdW-DF2": {"apart": {"SiHF3*": "no bond to the slab", "F*": "F to 2 W", "SiHF2*": "F to 1 W; Si to 4 W; H to 1 W"}, "along_the_path": {"before": {"parting_Si2–F4_Å": 1.59, "bonded": "no bond to the slab"}, "top": {"eV_against_the_top_on_the_structures_mesh": 0.0, "parting_Si2–F4_Å": 1.64, "bonded": "F to 1 W (×3); Si to 1 W"}, "after": {"eV_against_the_top_on_the_structures_mesh": -0.83, "parting_Si2–F4_Å": 2.95, "bonded": "F to 1 W (×3); Si to 3 W"}}, "at_the_top": {"bonds_to_the_slab_Å": {"F1–W(s)": [2.47], "Si2–W(s)": [3.15], "F4–W(s)": [2.47], "F5–W(s)": [2.55]}, "own_bonds_Å": {"F1–Si2": 1.64, "Si2–H3": 1.47, "Si2–F4": 1.64, "Si2–F5": 1.63}, "bader_charge_e": -0.35, "bader_charges_e": {"F1": -0.89, "Si2": 2.96, "H3": -0.63, "F4": -0.89, "F5": -0.89}, "work_function_eV": {"clean": 5.02, "with_it": 4.73}, "d_band_centre_of_the_bonded_atoms_when_clean_eV": 0.0, "largest_move_of_a_slab_atom_Å": 0.05, "wavenumbers_cm-1": "106i 72 73 86 115 138 158 166 287 626 789 806 890 899 2242", "structure_Å": "F1 0.00 0.00 2.51; Si2 0.17 1.61 2.79; H3 0.21 1.58 4.27; F4 1.63 2.30 2.51; F5 -1.15 2.54 2.56; W(s) -0.14 -0.12 0.05; W(s) -1.06 2.48 0.02; W(s) 1.69 2.48 0.05"}}, "notes": ["SiHF3* is taken as it lands from the gas, with no full bond from its Si to the slab. A form with one may be much lower, and may be the one in which it lands on another face.", "In RPBE the reactant lies above the free molecule at this structure, so that method's rates here mean little."], "doubts": ["Some of these results are doubtful; see the notes after them."], "notes_on_the_results": {"doubts": ["On PET-MAD the molecule broke as it landed in 20 of 112 tries, so it probably also has a faster way to split than this one."]}, "run_times": ["a search for a fragment's poses with the learned potential PET-MAD (69 atoms): 363 s on 16 vCPUs (Intel Xeon).", "a search for a step's saddles with the learned potential PET-MAD (69 atoms): 2,455 s on 16 vCPUs (AMD EPYC).", "rev-vdW-DF2 search for a saddle and its ends in our DFT code, with the learned potential PET-MAD choosing the steps (69 atoms): 4,984 s on 16 vCPUs (Intel Xeon).", "rev-vdW-DF2 relaxation of a slab in our DFT code (64 atoms): 78 s on 16 vCPUs (Intel Xeon).", "rev-vdW-DF2 single point on a slab in our DFT code, with a search for lower electronic states, 3 runs (64 to 69 atoms): 122 to 322 s each on 16 vCPUs (AMD EPYC, Intel Xeon).", "r²SCAN+rVV10 single point on a slab in our DFT code, with a search for lower electronic states, 2 runs (64 to 69 atoms): 151 to 346 s each on 16 vCPUs (AMD EPYC, Intel Xeon).", "optB88-vdW single point on a slab in our DFT code, with a search for lower electronic states, 2 runs (64 to 69 atoms): 45 to 75 s each on 16 vCPUs (AMD EPYC, Intel Xeon).", "RPBE single point on a slab in our DFT code, with a search for lower electronic states, 2 runs (64 to 69 atoms): 29 to 77 s each on 16 vCPUs (AMD EPYC, Intel Xeon).", "searches for saddles and their ends with a learned potential, and not DFT (69 atoms): 7 s on one shared H100.", "rev-vdW-DF2 force constants of an adsorbate by finite differences in our DFT code (69 atoms): 690 s on 16 vCPUs (AMD EPYC)."]}